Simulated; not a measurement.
{"formula": "Pd2AuSn4", "space_group": "C2/m", "property": "Mössbauer parameters", "of": {"nucleus": "197Au"}, "method": {"name": "r²SCAN", "program": "dft", "known_error": "Those of linear gold(I) were 11 to 38% too small, and those of square-planar gold(III) up to 1.9 mm/s off, most of all where the measured one is near zero."}, "notes": ["Spin–orbit coupling is left out, which can move the gradients at and beside Au and Sn. In our tests it moved some heavy elements' by next to nothing, and Bi's in Bi₂Se₃ by over half.", "The line was fitted to shifts from −1.47 to +2.45 mm/s, so one outside that range may be further off."], "structure": {"cell": {"a": 13.089, "b": 4.023, "c": 6.699, "beta": 118.55}, "sites": [["Pd", "4i", 0.2518, 0, 0.2919], ["Au", "2a", 0, 0, 0], ["Sn", "4i", 0.1043, 0, 0.4749], ["Sn", "4i", 0.3593, 0, 0.0339]], "relaxed_in": "r²SCAN", "starting_structure": "a calculated one from the Alexandria database"}, "values": {"sites": {"Au": {"isomer_shift_mm_per_s": null, "quadrupole_splitting_mm_per_s": -1.33, "Vzz_1e21_V_per_m2": -11.4, "asymmetry": 0.8, "Vzz_axis": "at 42° to its shortest bond (to Sn)"}}}, "ground_state": {"method": "r²SCAN", "program": "dft", "energy_above_hull_meV_per_atom": 49, "magnetic_order": "none"}, "notes_on_the_results": {"notes": ["The parameters are for atoms at rest. Velocities are for the γ ray of 77.3 keV. The splitting has the sign of eQVzz, for the ground level's tabulated quadrupole moment Q of +547 mb (Stone, IAEA, INDC(NDS)-0833, 2021).", "At Au the isomer shift comes out as +2.68 mm/s.", "By Löwdin's projections in the DFT code, Au's d orbitals hold 9.59 electrons, and dxy + dx²−y² − (dxz + dyz)/2 − dz² is 0.00, with z along the axis of Vzz. These counts move charge from anions to cations, so they compare only between sites with like neighbours, and to about 0.03 electron. A positive imbalance makes Vzz more positive, but uneven p orbitals, which aren't counted, often outweigh it.", "The isomer shift is against a source in Pt, from the density at the nucleus by a straight line that is fitted to the measured shifts of 12 sites. It misses those by nearly a fifth of their range, so the shift isn't given as a value.", "The remaining notes are on the crystal's structure and ground state.", "The crystal lies 49 meV per atom above another structure of this formula, one built by analogy with a form of Ni₂AuSn₄, in space group R-3m."]}, "run_times": {"this_property": ["r²SCAN single point with electric field gradients (7 atoms, 2,560 k-points): 53 s on 16 vCPUs (Intel Xeon).", "r²SCAN single point with electric field gradients on a coarser k-mesh as a check (7 atoms, 1,296 k-points): 78 s on 4 vCPUs (Intel Xeon).", "r²SCAN single point (7 atoms, 640 k-points): 19 s on 16 vCPUs (Intel Xeon).", "Together these used 24 vCPU-minutes."]}}